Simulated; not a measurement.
{"formula": "Ba2CeAg5S6", "space_group": "C2/m", "property": "electric field gradients and quadrupole couplings", "method": {"name": "r²SCAN", "program": "dft", "known_error": "In our tests on 74 crystals, none a known magnet or with a U, 83 quadrupole couplings lay typically 10% from the measured ones, but small ones can be far off, and in four salts with nearly degenerate d orbitals Fe's Mössbauer splittings were mostly 1.6 to 3 times too large."}, "notes": ["The gradients are for atoms at rest. Vzz is the tensor's principal value of largest size. A coupling is the size of eQVzz/h, for the isotope's tabulated quadrupole moment Q (Stone, IAEA, INDC(NDS)-0833, 2021). A site's number counts its element's sites in the structure's order.", "Spin–orbit coupling is left out, which can move the gradients at and beside Ce. In our tests it moved some heavy elements' by next to nothing, and Bi's in Bi₂Se₃ by over half.", "The gradients are those of the magnetic state, whose order, uneven filling of the orbitals or slight distortion can give a site a gradient or an asymmetry that the structure's symmetry forbids. Where it makes a site's atoms differ, the largest is given. An NQR line leaves out the hyperfine field of that order, which would split it.", "The remaining notes are on the crystal's structure and ground state.", "r²SCAN leaves the 4f electron of trivalent Ce at the Fermi level, which can make an insulator a metal. A partly filled 4f shell has several states in r²SCAN, and a calculation can end in one that is up to 0.1 eV per atom above the lowest.", "Beside the open 4f shell of trivalent Ce, Eu or Yb, the gap in r²SCAN usually opens at the 4f levels, and was 4 to 8 times too narrow in our tests on five oxides.", "r²SCAN can choose the wrong magnetic order, or give one to a crystal that really has none."], "caution": "Some of these results are doubtful; see the notes after them.", "values": {"sites": {"Ag1": {"Vzz_1e21_V_per_m2": -15.4, "asymmetry": 0.19}, "Ag2": {"Vzz_1e21_V_per_m2": 1.71, "asymmetry": 0.14}, "Ag3": {"Vzz_1e21_V_per_m2": 9.72, "asymmetry": 0.25}, "Ba": {"Vzz_1e21_V_per_m2": 2.54, "asymmetry": 0.47, "isotope": "137Ba", "quadrupole_coupling_size_MHz": 14.5, "highest_NQR_line_MHz": 7.51}, "Ce": {"Vzz_1e21_V_per_m2": null}, "S1": {"Vzz_1e21_V_per_m2": 3.98, "asymmetry": 0.16, "Vzz_axis": "towards a neighbouring Ag", "isotope": "33S", "quadrupole_coupling_size_MHz": 6.68, "highest_NQR_line_MHz": 3.35}, "S2": {"Vzz_1e21_V_per_m2": 4.1, "asymmetry": 0.21, "Vzz_axis": "at 18° to its shortest bond (to Ag)", "isotope": "33S", "quadrupole_coupling_size_MHz": 6.87, "highest_NQR_line_MHz": 3.46}, "S3": {"Vzz_1e21_V_per_m2": -1.55, "asymmetry": 0.92, "Vzz_axis": "at 88° to its shortest bond (to Ag)", "isotope": "33S", "quadrupole_coupling_size_MHz": 2.61, "highest_NQR_line_MHz": 1.48}}}, "structure": {"cell": {"a": 14.004, "b": 4.252, "c": 11.244, "beta": 94.79}, "sites": [["Ag", "2a", 0, 0, 0], ["Ag", "4i", 0.0194, 0, 0.2533], ["Ag", "4i", 0.3562, 0, 0.0371], ["Ba", "4i", 0.2515, 0, 0.7078], ["Ce", "2d", 0, 0.5, 0.5], ["S", "4i", 0.1307, 0, 0.4489], ["S", "4i", 0.1583, 0, 0.0998], ["S", "4i", 0.4141, 0, 0.2594]], "relaxed_in": "r²SCAN", "starting_structure": "a calculated one, made by putting other elements into a structure from the Materials Project or the Crystallography Open Database and relaxing it with the learned potential PET-OMat"}, "ground_state": {"method": "r²SCAN", "program": "dft", "energy_above_hull_meV_per_atom": 0, "magnetic_order": "ferromagnetic", "kind_of_order_is_decided_in_this_method": false}, "notes_on_the_results": {"notes": ["In 10²¹ V/m², Vzz comes out as +2.77 (asymmetry 0.99) at Ce. That isn't given as a value, since the f shell may be partly filled, and this calculation can't be relied on for which of its orbitals are filled.", "By Löwdin's projections, S1's p orbital along the axis of Vzz holds 1.59 electrons, and the two across it 1.61 each on average; S2's p orbital along the axis of Vzz holds 1.59 electrons, and the two across it 1.67 each on average; S3's p orbital along the axis of Vzz holds 1.65 electrons, and the two across it 1.62 each on average. These counts move charge from anions to cations, so they compare only between sites with like neighbours, and to about 0.03 electron. In our tests an imbalance of under 0.2 electron followed the gradient poorly.", "Where the asymmetry is near 1, Vzz's sign and axis say little.", "The remaining notes are on the crystal's structure and ground state.", "The magnetic order is undecided, since the lowest states are too close to rank with confidence.", "The gap depends on the order: in r²SCAN and on the same k-points, another state, with opposed spins and no net moment, has a gap that is 0.07 eV wider."]}, "run_times": {"this_property": ["r²SCAN single point with electric field gradients (14 atoms, 120 k-points, spin-polarised): 49 s on 16 vCPUs (AMD EPYC).", "r²SCAN single point (14 atoms, 120 k-points, spin-polarised): 49 s on 16 vCPUs (AMD EPYC).", "Together these used 26 vCPU-minutes."]}}